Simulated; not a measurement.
{"material": "amorphous SiO₂/largely crystalline HfO₂ with an oxide layer of 50% Ba and 50% Tl", "family": "dipole layers between amorphous silica and largely crystalline hafnia", "design": {"dopant": "Tl", "codopant": "Ba", "share": 50}, "added_cations_1e14_per_cm2": {"Ba": 3.63, "Tl": 3.63}, "method": "Learned potentials made this structure. NEP89 quenched the two films, and PET-MAD relaxed them, and then, with every mass set to 25 u, melted the middle of the stack at 5000 K, held it at 3200 K for 4.5 ps, cooled it to 1400 K in 9 ps and then to 100 K, and relaxed it. r²SCAN at 500 eV (PAW, Γ point, dipole correction) then relaxed it for up to 12 steps, towards 0.12 eV/Å. Atoms tagged 0 stayed where the potentials put them, and those tagged 2 moved as one body. The undoped stacks' and crystalline oxides' values were calculated beforehand in the DFT code, with the same PAW files. A threshold shift is the vacuum step of a blank, which is the same stack with a layer of HfO₂, less this stack's.", "check_against_measurements": "This method missed its check: for six elements, differences between mean shifts were 0.32 V off, where 0.25 was allowed and predicting no change gives 0.44. That supports a large change's direction, and not its size. The other quantities are unchecked. No measured shift was compared for Ba. No measured shift was compared for Tl.", "limits": "There is no silicon channel, gate metal or fixed charge, and the layer was put at the interface by hand. The potentials have no explicit long-range electrostatics. PET-MAD's energies favour large dipoles more than r²SCAN's do, so it probably exaggerates differences between layers. The slab's free faces can set its gap. The melt's height is fixed by an assumed volume for each oxide, which the added thickness mostly repeats.", "note": "This is one small glass. Its step scatters from glass to glass by 0.6 to 1.2 V, depending on the layer, so only the mean of many is a prediction. A state's shares are as the DFT code divides it among the atoms, and another division would give other shares.", "zero_of_the_shifts": "The blank only adds HfO₂ to HfO₂, which should shift nothing, yet its vacuum step lies 0.26 ± 0.05 V from that of the stack with no layer, for an unknown cause. So the zero of these shifts is unsure by about that much, and those from the blank were mostly more negative than the measured ones.", "threshold_shift_of_all_cells_V": {"mean": -1.198, "standard_error": 0.087, "cells": 123, "mean_from_the_stack_with_no_layer": -0.944}, "r2SCAN": {"vacuum_step_hafnia_less_silica_eV": 0.493, "slab_gap_eV": 3.364, "highest_filled_state_shares": {"O": 0.95, "Si": 0.0, "Hf": 0.05, "Ba": 0.0, "Tl": 0.0}, "lowest_empty_state_shares": {"O": 0.35, "Si": 0.01, "Hf": 0.05, "Ba": 0.03, "Tl": 0.56}, "threshold_shift_V": -1.954, "largest_force_left_eV_per_angstrom": 0.114, "dopants": {"Ba": {"effective_coordination_number": 5.73, "oxygen_bond_angstrom": 2.677, "share_of_its_oxygens_on_Si": 0.42, "share_of_its_oxygens_on_Hf": 0.71}, "Tl": {"effective_coordination_number": 2.64, "oxygen_bond_angstrom": 2.512, "share_of_its_oxygens_on_Si": 0.8, "share_of_its_oxygens_on_Hf": 0.2}}, "Si_O_Si_bridges": 43, "oxygens_on_one_Si": 10, "O_O_bonds": 0}, "structure_from_the_learned_potentials": {"cell_angstrom": [10.5, 10.5, 30.0], "elements": "O Si O O O O O O O O O O O Si Si Si O O Si Si O O O O Si Si O Si Si O Si O Si O O O O Si O Si Si O O O Si O O O O O Si O O O O O O O Si O Si O Si O O Si Si Si Si O O O Hf O O Hf Hf O O O O O O O O O O O O Hf O O O Hf O Hf O O O O O O Hf O Hf O O Hf Hf Hf O O Hf O O O Hf Hf O O O O Hf O Hf Hf O Hf O Hf O Hf O O Hf Hf O O O Hf O O O Hf O O Ba Ba Tl O Tl O Tl Ba O Tl Ba O", "tags": "01100111000100001100110111110001100100111000001010010110000111100011001111121122222111212221111211212221112211212222112211212122112221122211121211111111111111", "positions_angstrom": [[9.02, 7.674, 6.318], [7.952, 7.851, 12.346], [3.041, 7.873, 11.211], [6.569, 7.898, 8.928], [5.704, 0.952, 7.969], [3.769, 8.651, 13.641], [4.981, 5.451, 13.286], [2.568, 1.55, 10.208], [7.184, 9.766, 6.38], [5.627, 4.313, 5.752], [6.888, 3.154, 7.636], [1.844, 4.932, 11.325], [9.786, 10.264, 6.277], [10.114, 6.482, 6.656], [3.222, 9.884, 6.598], [6.782, 3.162, 6.008], [9.17, 8.084, 13.345], [0.756, 7.594, 14.784], [4.653, 4.762, 7.017], [9.652, 3.538, 6.292], [5.66, 5.966, 10.628], [1.668, 9.459, 9.876], [3.261, 10.345, 8.15], [5.674, 2.558, 10.006], [6.058, 5.444, 12.154], [1.885, 7.86, 10.025], [2.641, 10.463, 12.253], [9.986, 6.887, 14.106], [9.175, 4.836, 8.914], [6.327, 1.685, 5.518], [5.993, 0.391, 6.446], [7.172, 10.185, 10.242], [3.598, 9.127, 12.133], [0.166, 2.249, 6.151], [3.303, 5.57, 6.593], [10.403, 5.824, 12.868], [5.41, 5.811, 7.983], [2.508, 6.942, 7.01], [4.852, 9.748, 11.303], [5.666, 2.504, 11.594], [7.742, 8.823, 9.581], [2.224, 7.022, 8.602], [3.272, 8.268, 6.518], [9.987, 6.098, 8.248], [8.67, 9.215, 6.808], [1.891, 0.118, 5.976], [8.405, 7.982, 10.788], [4.352, 3.371, 7.854], [6.43, 1.206, 12.221], [10.084, 5.055, 5.846], [0.534, 0.724, 6.68], [9.868, 4.694, 10.388], [1.067, 7.062, 6.298], [1.489, 2.218, 12.678], [6.446, 3.81, 12.098], [8.748, 9.251, 8.43], [8.274, 3.358, 5.436], [9.363, 3.619, 7.876], [5.638, 2.512, 8.442], [4.122, 2.314, 12.111], [6.354, 10.194, 11.63], [2.392, 3.934, 15.068], [0.416, 5.617, 11.308], [4.597, 10.316, 5.878], [0.81, 0.624, 8.31], [6.348, 6.304, 9.183], [2.642, 1.566, 11.88], [5.823, 4.888, 17.33], [2.168, 0.381, 9.199], [7.698, 5.417, 9.178], [9.044, 6.135, 15.164], [0.587, 7.127, 10.656], [2.058, 9.573, 20.351], [8.721, 6.302, 18.155], [7.272, 8.69, 20.871], [2.039, 0.779, 24.131], [0.682, 2.488, 19.215], [7.284, 6.013, 20.338], [3.788, 7.178, 24.563], [3.788, 9.985, 24.503], [7.287, 9.987, 24.511], [7.29, 1.928, 24.562], [3.789, 4.736, 24.508], [4.876, 0.993, 19.239], [9.411, 3.696, 18.547], [3.792, 3.788, 20.991], [9.029, 4.782, 22.555], [4.463, 4.503, 16.578], [9.038, 7.504, 22.747], [9.038, 0.782, 24.133], [5.537, 10.03, 22.55], [5.616, 8.766, 18.818], [2.926, 6.564, 17.196], [5.666, 10.08, 20.428], [0.219, 9.061, 20.884], [2.039, 6.03, 24.136], [7.324, 3.562, 20.926], [4.206, 6.171, 20.038], [9.028, 10.031, 22.549], [0.133, 5.979, 20.528], [7.286, 4.738, 24.517], [5.538, 4.782, 22.554], [5.54, 0.781, 24.135], [8.687, 8.941, 18.691], [9.049, 4.817, 20.364], [5.866, 6.474, 17.753], [3.788, 1.926, 24.561], [0.289, 3.367, 23.035], [2.397, 4.521, 16.975], [2.111, 5.536, 20.544], [2.036, 4.778, 22.553], [0.526, 5.16, 16.725], [3.79, 8.616, 23.032], [2.039, 2.252, 22.744], [5.539, 7.503, 22.75], [2.036, 10.027, 22.548], [3.89, 7.54, 18.605], [7.286, 7.531, 19.051], [0.286, 9.986, 24.501], [0.29, 7.178, 24.561], [3.89, 9.024, 20.927], [2.037, 2.38, 17.511], [0.289, 8.615, 23.031], [7.108, 4.289, 16.501], [7.289, 3.372, 23.038], [8.974, 10.067, 20.328], [7.29, 7.18, 24.564], [3.789, 3.367, 23.035], [0.138, 3.363, 20.922], [9.065, 4.963, 16.814], [0.29, 1.927, 24.56], [9.037, 6.032, 24.138], [5.541, 2.254, 22.749], [5.78, 3.951, 18.656], [5.542, 4.645, 20.511], [5.54, 6.031, 24.139], [9.039, 2.255, 22.747], [0.288, 4.736, 24.506], [7.312, 0.699, 20.426], [3.384, 0.898, 17.964], [2.001, 0.988, 19.775], [2.039, 7.501, 22.746], [2.115, 7.495, 19.686], [7.288, 8.621, 23.035], [2.817, 9.459, 18.272], [6.948, 9.108, 12.673], [4.73, 2.927, 14.713], [2.702, 6.134, 13.628], [0.279, 3.079, 14.435], [1.88, 4.354, 19.022], [1.607, 9.942, 14.64], [7.339, 6.379, 12.554], [5.421, 9.199, 15.534], [0.437, 7.711, 17.596], [4.395, 0.822, 16.285], [1.898, 3.965, 9.129], [7.331, 1.961, 18.327], [9.818, 0.997, 19.2]]}, "structure_after_r2SCAN": {"cell_angstrom": [10.5, 10.5, 30.0], "elements": "O Si O O O O O O O O O O O Si Si Si O O Si Si O O O O Si Si O Si Si O Si O Si O O O O Si O Si Si O O O Si O O O O O Si O O O O O O O Si O Si O Si O O Si Si Si Si O O O Hf O O Hf Hf O O O O O O O O O O O O Hf O O O Hf O Hf O O O O O O Hf O Hf O O Hf Hf Hf O O Hf O O O Hf Hf O O O O Hf O Hf Hf O Hf O Hf O Hf O O Hf Hf O O O Hf O O O Hf O O Ba Ba Tl O Tl O Tl Ba O Tl Ba O", "tags": "01100111000100001100110111110001100100111000001010010110000111100011001111121122222111212221111211212221112211212222112211212122112221122211121211111111111111", "positions_angstrom": [[9.02, 7.674, 6.318], [8.044, 7.81, 12.368], [3.038, 7.874, 11.21], [6.569, 7.898, 8.928], [5.704, 0.952, 7.969], [3.731, 8.533, 13.673], [5.093, 5.421, 13.314], [2.58, 1.524, 10.232], [7.184, 9.766, 6.38], [5.627, 4.313, 5.752], [6.888, 3.154, 7.636], [1.924, 4.938, 11.162], [9.786, 10.264, 6.277], [10.114, 6.482, 6.656], [3.222, 9.884, 6.598], [6.782, 3.162, 6.008], [9.244, 7.93, 13.409], [0.888, 7.416, 14.767], [4.653, 4.762, 7.017], [9.652, 3.538, 6.292], [5.664, 5.948, 10.624], [1.67, 9.458, 9.869], [3.261, 10.345, 8.15], [5.66, 2.527, 10.005], [6.118, 5.417, 12.137], [1.89, 7.857, 10.03], [2.701, 10.46, 12.307], [10.103, 6.713, 14.108], [9.175, 4.836, 8.914], [6.327, 1.685, 5.518], [5.993, 0.391, 6.446], [7.164, 10.161, 10.261], [3.602, 9.082, 12.187], [0.166, 2.249, 6.151], [3.303, 5.57, 6.593], [10.524, 5.738, 12.808], [5.41, 5.811, 7.983], [2.508, 6.942, 7.01], [4.914, 9.655, 11.414], [5.693, 2.48, 11.598], [7.754, 8.813, 9.597], [2.224, 7.022, 8.602], [3.272, 8.268, 6.518], [9.987, 6.098, 8.248], [8.67, 9.215, 6.808], [1.891, 0.118, 5.976], [8.452, 7.987, 10.796], [4.352, 3.371, 7.854], [6.465, 1.186, 12.231], [10.084, 5.055, 5.846], [0.534, 0.724, 6.68], [9.898, 4.669, 10.36], [1.067, 7.062, 6.298], [1.527, 2.281, 12.655], [6.507, 3.788, 12.04], [8.748, 9.251, 8.43], [8.274, 3.358, 5.436], [9.363, 3.619, 7.876], [5.638, 2.512, 8.442], [4.165, 2.299, 12.145], [6.407, 10.154, 11.686], [2.759, 3.721, 15.164], [0.477, 5.59, 11.249], [4.597, 10.316, 5.878], [0.81, 0.624, 8.31], [6.348, 6.304, 9.183], [2.68, 1.557, 11.917], [6.188, 4.7, 17.482], [2.168, 0.381, 9.199], [7.698, 5.417, 9.178], [9.263, 5.805, 15.113], [0.586, 7.118, 10.63], [2.512, 9.418, 20.5], [9.081, 6.298, 18.023], [7.719, 8.508, 21.001], [2.498, 0.606, 24.276], [1.118, 2.33, 19.332], [7.788, 5.822, 20.375], [4.247, 7.004, 24.708], [4.247, 9.811, 24.649], [7.746, 9.813, 24.656], [7.749, 1.755, 24.707], [4.248, 4.562, 24.654], [5.318, 0.789, 19.331], [9.84, 3.62, 18.679], [4.242, 3.614, 21.126], [9.488, 4.609, 22.7], [4.84, 4.34, 16.682], [9.497, 7.33, 22.893], [9.497, 0.608, 24.279], [5.996, 9.857, 22.695], [6.056, 8.593, 18.945], [3.322, 6.419, 17.339], [6.112, 9.907, 20.569], [0.672, 8.918, 21.015], [2.498, 5.856, 24.281], [7.764, 3.392, 21.057], [4.637, 6.014, 20.211], [9.487, 9.857, 22.694], [0.566, 5.825, 20.611], [7.746, 4.564, 24.662], [5.997, 4.608, 22.699], [5.999, 0.607, 24.28], [9.126, 8.817, 18.837], [9.506, 4.617, 20.557], [6.23, 6.281, 17.912], [4.248, 1.752, 24.706], [0.748, 3.193, 23.181], [2.777, 4.39, 17.086], [2.553, 5.363, 20.69], [2.495, 4.604, 22.698], [0.908, 5.056, 16.755], [4.25, 8.442, 23.178], [2.498, 2.078, 22.889], [5.998, 7.329, 22.895], [2.495, 9.853, 22.693], [4.331, 7.368, 18.755], [7.725, 7.388, 19.15], [0.746, 9.812, 24.646], [0.749, 7.004, 24.706], [4.344, 8.864, 21.066], [2.424, 2.236, 17.624], [0.748, 8.441, 23.176], [7.48, 4.098, 16.665], [7.748, 3.198, 23.183], [9.415, 9.913, 20.488], [7.749, 7.006, 24.709], [4.248, 3.193, 23.18], [0.627, 3.201, 21.058], [9.438, 4.825, 16.89], [0.75, 1.753, 24.705], [9.496, 5.858, 24.284], [6.0, 2.08, 22.894], [6.114, 3.758, 18.799], [5.974, 4.489, 20.653], [5.999, 5.857, 24.284], [9.498, 2.081, 22.892], [0.747, 4.562, 24.652], [7.748, 0.526, 20.591], [3.797, 0.739, 18.09], [2.427, 0.826, 19.874], [2.498, 7.327, 22.891], [2.568, 7.338, 19.852], [7.747, 8.447, 23.18], [3.266, 9.293, 18.395], [7.081, 9.1, 12.716], [5.108, 2.791, 14.814], [2.759, 5.884, 13.626], [0.676, 2.719, 14.757], [2.315, 4.237, 19.118], [1.754, 9.68, 14.81], [7.412, 6.339, 12.491], [5.477, 8.928, 15.593], [0.858, 7.543, 17.844], [4.725, 0.662, 16.355], [1.884, 3.886, 9.071], [7.784, 1.841, 18.523], [10.229, 0.877, 19.363]]}, "run_times": ["melt and quench of 2 cells with the learned potential PET-MAD, 64 runs (158 atoms): 1,939 to 5,186 s each on 4 vCPUs (AMD EPYC, Intel Xeon).", "r²SCAN relaxation, 123 runs (158 atoms): 122 to 1,612 s each on 16 vCPUs (AMD EPYC, Intel Xeon).", "HSE06 single point, 4 runs (158 atoms): 371 to 1,193 s each on 16 vCPUs (AMD EPYC, Intel Xeon)."]}